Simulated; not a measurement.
{"formula": "C24H16HgMn2N4S6Sb2", "space_group": "P-1", "property": "relaxed structure and formation energy", "method": {"name": "r²SCAN+rVV10", "program": "dft", "known_error": "On molecular and organic crystals with hydrogen in our tests, none with a Hubbard U, it put 14 formation energies 0.1 eV per atom below their measured enthalpies, and made volumes 5% too small, on average. Its competing phases and elements may have used one too. Put on one zero, their energies agreed within 0.13 meV per atom in nine of ten, but about one magnetic run in fifty ended in another state."}, "notes": ["The values with spin–orbit coupling rest on a further run, with no atom moved and the spins started along c. All the others leave it out.", "The hull is built from a list of measured and predicted phases of these elements, in the same method. Most of those were relaxed by a learned potential and then loosely by DFT, which in a few left the potential's cell as it was.", "In our tests the cohesive energies of 22 transition metals missed by 0.4 eV per atom on average, and a compound carries its elements' errors in proportion.", "The formation energy leaves out zero-point energy, which matters with so much hydrogen.", "An organic compound can lie far above the hull and still keep, since its bonds change only over high barriers.", "The groups are judged by their atoms' distances, and leave out bonds to metals.", "A label such as N1 counts that element's sites, in the structure's order.", "Our list of phases has no other structure of this formula, so none was compared.", "Its gap is called direct or indirect in the zone of the magnetic cell, which is twice as large as the crystal's primitive cell and folds its bands.", "Without a U, the gap in r²SCAN+rVV10 of a compound with moments on an open d shell can be several times too narrow.", "r²SCAN+rVV10 can choose the wrong magnetic order, or give one to a crystal that really has none."], "values": {"formation_energy_eV_per_atom": -0.095, "energy_above_hull_meV_per_atom": 160, "cohesive_energy_eV_per_atom": 5.06, "band_gap_eV": 0.98, "gap_is_direct": false, "least_direct_gap_eV": 0.99, "density_g_per_cm3": 2.67, "volume_Å3_per_atom": 12.53, "magnetic_order": "antiferromagnetic", "kind_of_order_is_decided_in_this_method": true, "net_moment_μB_per_formula_unit": 0.0, "formation_energy_with_spin_orbit_eV_per_atom": -0.095, "band_gap_with_spin_orbit_eV": 0.98, "covalent_groups_of_non_metals_per_formula_unit": {"C12H8N2": 2}, "dimensions_of_bonding": 1, "is_polar": false, "nearest_neighbours_Å": {"H–C": 1.08, "N–C": 1.32, "C–C": 1.36, "N–Mn": 2.23, "Hg–S": 2.37, "Sb–S": 2.39}, "neighbours": {"N1 and N2": "2 C at 1.32 to 1.35 Å (118° apart) and 1 Mn at 2.23 to 2.27 Å", "H1, H2, H3, H4, H5, H6, H7 and H8": "1 C at 1.08 to 1.09 Å", "Mn": "2 N at 2.23 and 2.27 Å (74° apart) and 4 S at 2.52 to 2.80 Å [MnN₂S₄ octahedron, uneven bonds, angles 74 to 101°]", "Hg": "2 S at 2.37 Å (180° apart) [4 more S at 3.36 to 3.39 Å]", "C1, C2, C3, C6, C10 and C12": "1 H at 1.08 to 1.09 Å and 2 C at 1.36 to 1.43 Å (C–C–C 119 to 121°)", "C4 and C8": "3 C at 1.40 to 1.43 Å", "C5 and C11": "1 H at 1.08 to 1.09 Å, 1 N at 1.32 Å and 1 C at 1.40 Å (N–C–C 123°)", "C7 and C9": "1 N at 1.35 Å and 2 C at 1.41 to 1.43 Å", "Sb": "3 S (1 at 2.39, 1 at 2.44 and 1 at 2.53 Å) [SbS₃ trigonal pyramid]", "S1": "1 Hg at 2.37 Å, 1 Sb at 2.53 Å and 1 Mn at 2.80 Å", "S2": "1 Sb at 2.39 Å and 1 Mn at 2.57 Å (Sb–S–Mn 87°)", "S3": "1 Sb at 2.44 Å and 2 Mn at 2.52 and 2.55 Å"}, "shortest_distances_of_other_pairs_Å": {"Mn–C": 3.07, "Mn–Sb": 3.42, "Mn–Mn": 3.47, "Hg–Sb": 3.83}, "lowest_mixture_of_other_formulas": [{"formula": "C", "share_of_atoms": 0.427}, {"formula": "NH4SbS2", "space_group": "C2/c", "share_of_atoms": 0.291, "formation_energy_eV_per_atom": -0.381, "structure_is_from": "our own calculations"}, {"formula": "NH3", "space_group": "P2_13", "share_of_atoms": 0.145, "formation_energy_eV_per_atom": -0.365, "structure_is_from": "the Materials Project"}, {"formula": "MnS", "space_group": "F-43m", "share_of_atoms": 0.073, "formation_energy_eV_per_atom": -1.103, "structure_is_from": "the Materials Project"}, {"formula": "CH4", "space_group": "I-43m", "share_of_atoms": 0.045, "formation_energy_eV_per_atom": -0.258, "structure_is_from": "the Materials Project"}, {"formula": "Hg", "share_of_atoms": 0.018}], "energy_above_that_mixture_meV_per_atom": 160}, "structure": {"cell": {"a": 7.669, "b": 8.43, "c": 11.457, "alpha": 106.92, "beta": 93.15, "gamma": 101.51}, "sites": [["N", "2i", 0.2168, 0.5874, 0.7908], ["N", "2i", 0.4292, 0.7514, 0.6628], ["H", "2i", -0.0201, 0.171, 0.4275], ["H", "2i", 0.0956, 0.7055, 0.1437], ["H", "2i", 0.1136, 0.8462, 0.3676], ["H", "2i", 0.1241, 0.5746, 0.9525], ["H", "2i", 0.1594, 0.3294, 0.3098], ["H", "2i", 0.3871, 0.5863, 0.3065], ["H", "2i", 0.382, 0.0445, 0.3442], ["H", "2i", 0.4026, 0.1386, 0.5742], ["Mn", "2i", 0.4307, 0.8238, 0.8702], ["Hg", "1a", 0, 0, 0], ["C", "2i", 0.0112, 0.6463, 0.1992], ["C", "2i", 0.0219, 0.7241, 0.3236], ["C", "2i", 0.0731, 0.2911, 0.4751], ["C", "2i", 0.0855, 0.3566, 0.6055], ["C", "2i", 0.1101, 0.5101, 0.8545], ["C", "2i", 0.1721, 0.3788, 0.4094], ["C", "2i", 0.2047, 0.5138, 0.6682], ["C", "2i", 0.2943, 0.5372, 0.47], ["C", "2i", 0.3135, 0.6034, 0.5995], ["C", "2i", 0.3983, 0.6336, 0.4062], ["C", "2i", 0.4738, 0.1615, 0.3997], ["C", "2i", 0.4863, 0.215, 0.5282], ["Sb", "2i", 0.3827, 0.2472, 0.8773], ["S", "2i", 0.1488, 0.9702, 0.822], ["S", "2i", 0.341, 0.3448, 0.0891], ["S", "2i", 0.3697, 0.8864, 0.0942]], "relaxed_in": "r²SCAN+rVV10", "before_relaxation": {"source": "a measured one from the Crystallography Open Database", "space_group": "P-1", "cell": {"a": 7.75, "b": 8.668, "c": 11.493, "alpha": 106.74, "beta": 92.72, "gamma": 102.94}, "sites": [["N", "2i", 0.2176, 0.5886, 0.7899], ["N", "2i", 0.4271, 0.7527, 0.6601], ["H", "2i", 0.0011, 0.1951, 0.4344], ["H", "2i", 0.0745, 0.6941, 0.1517], ["H", "2i", 0.0955, 0.8233, 0.358], ["H", "2i", 0.1177, 0.5606, 0.9353], ["H", "2i", 0.1617, 0.3386, 0.3267], ["H", "2i", 0.3933, 0.5962, 0.3209], ["H", "2i", 0.4012, 0.0599, 0.3596], ["H", "2i", 0.4149, 0.1534, 0.5699], ["Mn", "2i", 0.4285, 0.826, 0.868], ["Hg", "1a", 0, 0, 0], ["C", "2i", 0.0046, 0.643, 0.2003], ["C", "2i", 0.0179, 0.7191, 0.3223], ["C", "2i", 0.0776, 0.2982, 0.4753], ["C", "2i", 0.087, 0.3614, 0.6057], ["C", "2i", 0.1128, 0.5101, 0.8515], ["C", "2i", 0.1747, 0.3821, 0.4115], ["C", "2i", 0.2036, 0.5154, 0.6668], ["C", "2i", 0.298, 0.537, 0.4694], ["C", "2i", 0.3139, 0.6052, 0.5991], ["C", "2i", 0.4016, 0.6335, 0.4059], ["C", "2i", 0.4778, 0.1622, 0.4022], ["C", "2i", 0.4859, 0.2176, 0.5294], ["Sb", "2i", 0.3782, 0.2396, 0.8811], ["S", "2i", 0.1481, 0.9693, 0.8227], ["S", "2i", 0.3371, 0.3297, 0.0906], ["S", "2i", 0.3743, 0.8825, 0.0944]]}}, "measured": ["Measured at an unlisted temperature: a = 7.750 Å, b = 8.668 Å, c = 11.493 Å, α = 106.74°, β = 92.72° and γ = 102.94° (Wang et al., Dalton transactions, 2012; COD 7019152). The relaxed volume is 3.6% smaller. In the measured cell, the relaxed fractional coordinates put every atom but H within 0.14 Å of its measured place, and every H within 0.23 Å. A measured place of H is often rough, above all where it was found with X-rays, which hardly see H and put it too near the atom that it is bonded to."], "notes_on_the_results": {"notes": ["DFT reaches this structure both by itself and after a learned potential has taken the relaxation's first steps. No distortion of lower symmetry was looked for, except any that an order of spins or orbitals brings, so the crystal may be unstable against one.", "Through its 2 N and 4 S, Mn shares edges with 1 Mn and 2 Sb. Through its 3 S, Sb shares edges with 2 Mn. That count leaves out Hg and C.", "The strongest bonds, judged by their lengths, form chains, and the shortest contact between those is H–H at 2.19 Å. Between atoms other than H it is C–C at 3.21 Å.", "The formation energy is relative to N₂ molecules, H₂ molecules, antiferromagnetic δ-Mn (lower in r²SCAN+rVV10 than its usual form), solid Hg, graphite, rhombohedral Sb and orthorhombic S₈.", "The MnS in the mixture lies 13 meV per atom below its usual form, which is in space group Fm-3m (COD 9008675)."]}, "run_times": {"relaxation_and_ground_state": ["The learned potential PET-OMat, first guess at the structure, which DFT may not use (55 atoms): 17 s on 4 vCPUs (Intel Xeon).", "r²SCAN+rVV10 single point, 26 runs (spin-polarised): from 17 s (55 atoms, 24 k-points, light settings) to 69 s (55 atoms, 96 k-points) on 16 vCPUs (AMD EPYC), summing to 13 min.", "r²SCAN+rVV10 relaxation, 6 runs (spin-polarised): from 42 s (55 atoms, 36 k-points, 2 steps) to 6.3 min (55 atoms, 60 k-points, 15 steps) on 16 vCPUs (AMD EPYC), summing to 13 min.", "r²SCAN+rVV10 single point with band energies, 4 runs (110 atoms, spin-polarised): from 55 s (12 k-points, bands at 13 k-points) to 3.6 min (30 k-points, bands at 61 k-points) on 16 vCPUs (AMD EPYC), summing to 9.6 min.", "r²SCAN+rVV10+SOC single point with band energies (110 atoms, 12 k-points, bands at 13 k-points): 59 min on 16 vCPUs (AMD EPYC).", "Together these used 25 vCPU-hours."]}}